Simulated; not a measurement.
{"material": "amorphous SiO₂/largely crystalline HfO₂ with an oxide layer of 75% Sr and 25% Y", "family": "dipole layers between amorphous silica and largely crystalline hafnia", "design": {"dopant": "Y", "codopant": "Sr", "share": 75}, "added_cations_1e14_per_cm2": {"Sr": 5.44, "Y": 1.81}, "method": "Learned potentials made this structure. NEP89 quenched the two films, and PET-MAD relaxed them, and then, with every mass set to 25 u, melted the middle of the stack at 5000 K, held it at 3200 K for 4.5 ps, cooled it to 1400 K in 9 ps and then to 100 K, and relaxed it. r²SCAN at 500 eV (PAW, Γ point, dipole correction) then relaxed it for up to 12 steps, towards 0.12 eV/Å. Atoms tagged 0 stayed where the potentials put them, and those tagged 2 moved as one body. The undoped stacks' and crystalline oxides' values were calculated beforehand in the DFT code, with the same PAW files. A threshold shift is the vacuum step of a blank, which is the same stack with a layer of HfO₂, less this stack's.", "check_against_measurements": "This method missed its check: for six elements, differences between mean shifts were 0.32 V off, where 0.25 was allowed and predicting no change gives 0.44. That supports a large change's direction, and not its size. The other quantities are unchecked. Measured with Sr alone, in other stacks: the most negative of five caps of unknown dose (Kirsch et al., Applied Physics Letters, 2008), whose shifts were 0.25 to 0.6 V in size (Sivasubramani et al., VLSI Symposium 2007). Measured with Y alone, in other stacks: −0.14 V for 0.1 nm of its oxide, and −0.22 V for 0.7 nm (Zheng et al., IEEE Transactions on Electron Devices, 2022).", "limits": "There is no silicon channel, gate metal or fixed charge, and the layer was put at the interface by hand. The potentials have no explicit long-range electrostatics. PET-MAD's energies favour large dipoles more than r²SCAN's do, so it probably exaggerates differences between layers. The slab's free faces can set its gap. The melt's height is fixed by an assumed volume for each oxide, which the added thickness mostly repeats.", "note": "This is one small glass. Its step scatters from glass to glass by 0.6 to 1.2 V, depending on the layer, so only the mean of many is a prediction. A state's shares are as the DFT code divides it among the atoms, and another division would give other shares.", "zero_of_the_shifts": "The blank only adds HfO₂ to HfO₂, which should shift nothing, yet its vacuum step lies 0.26 ± 0.05 V from that of the stack with no layer, for an unknown cause. So the zero of these shifts is unsure by about that much, and those from the blank were mostly more negative than the measured ones.", "threshold_shift_of_all_cells_V": {"mean": -1.021, "standard_error": 0.069, "cells": 126, "mean_from_the_stack_with_no_layer": -0.76}, "r2SCAN": {"vacuum_step_hafnia_less_silica_eV": -1.177, "slab_gap_eV": 3.916, "highest_filled_state_shares": {"O": 0.94, "Si": 0.01, "Hf": 0.01, "Y": 0.03, "Sr": 0.02}, "lowest_empty_state_shares": {"O": 0.44, "Si": 0.0, "Hf": 0.52, "Y": 0.0, "Sr": 0.04}, "threshold_shift_V": -0.681, "largest_force_left_eV_per_angstrom": 0.107, "dopants": {"Sr": {"effective_coordination_number": 5.22, "oxygen_bond_angstrom": 2.526, "share_of_its_oxygens_on_Si": 0.41, "share_of_its_oxygens_on_Hf": 0.56}, "Y": {"effective_coordination_number": 4.57, "oxygen_bond_angstrom": 2.228, "share_of_its_oxygens_on_Si": 0.5, "share_of_its_oxygens_on_Hf": 0.4}}, "Si_O_Si_bridges": 43, "oxygens_on_one_Si": 10, "O_O_bonds": 0}, "structure_from_the_learned_potentials": {"cell_angstrom": [10.5, 10.5, 29.0], "elements": "O O Si O Si O O O O O Si Si O O O O O O O Si O O Si O O O O O Si O O O O Si O Si O Si O O Si O O O Si O O O Si O Si Si Si Si Si O O O O O O O O O Si Si Si Si O Si O Si Hf O O O Hf Hf O O O O O O Hf Hf O O O O O O O O O O O O O O O Hf Hf O O Hf Hf O O Hf Hf O O O Hf O O Hf Hf Hf O Hf O O O O O Hf O O Hf Hf O Hf O O O O Hf Hf O O Hf Hf O O O Y O O O Sr Sr Sr O O Y Sr Sr Sr O", "tags": "00010011011110000011101100110101000001010110010010111111110011111000000011221221212122212111122122222211211112222122112211212112221121111212111211111111111111111", "positions_angstrom": [[3.497, 2.172, 6.216], [4.709, 10.22, 8.542], [0.591, 2.062, 8.577], [7.439, 2.587, 9.264], [2.102, 1.363, 6.226], [1.678, 7.81, 5.118], [0.716, 2.097, 10.18], [3.145, 3.956, 11.59], [9.574, 1.588, 8.234], [8.504, 0.575, 10.487], [6.884, 4.019, 9.693], [9.058, 5.488, 11.637], [5.594, 3.826, 10.691], [1.025, 2.388, 5.56], [9.637, 4.157, 6.308], [4.038, 8.484, 5.77], [7.383, 0.137, 8.185], [5.687, 0.768, 6.376], [6.489, 8.572, 11.978], [4.501, 4.827, 11.456], [9.976, 6.146, 10.433], [10.448, 8.305, 8.851], [4.671, 1.008, 9.566], [7.892, 4.688, 10.786], [1.365, 6.654, 7.498], [8.922, 6.267, 7.929], [8.176, 7.943, 10.009], [2.248, 7.612, 9.784], [2.509, 8.99, 5.876], [8.861, 9.421, 12.314], [2.26, 10.498, 5.35], [3.449, 1.543, 10.45], [4.19, 7.248, 8.146], [8.236, 1.189, 9.053], [9.948, 6.637, 5.583], [6.011, 10.142, 7.517], [7.526, 5.428, 5.889], [3.853, 7.381, 9.708], [5.747, 3.474, 6.29], [1.365, 7.162, 16.71], [4.978, 2.168, 6.83], [9.628, 4.534, 12.778], [9.991, 1.347, 12.462], [4.911, 2.234, 8.473], [9.001, 5.64, 6.437], [8.342, 6.812, 12.367], [5.216, 6.1, 6.25], [1.629, 1.094, 7.774], [0.833, 1.15, 11.534], [0.963, 3.523, 7.937], [1.073, 7.132, 15.108], [9.383, 7.134, 9.245], [5.217, 9.52, 11.588], [3.336, 2.337, 11.886], [8.027, 8.234, 11.612], [4.275, 6.053, 10.463], [4.368, 8.615, 10.559], [1.955, 1.834, 12.533], [6.573, 4.87, 8.343], [2.074, 9.091, 7.428], [7.439, 1.252, 12.905], [5.652, 0.376, 10.752], [1.135, 10.15, 11.204], [4.561, 2.234, 12.9], [8.642, 0.545, 12.108], [6.244, 4.941, 6.736], [4.938, 7.596, 6.778], [1.471, 7.997, 8.424], [6.199, 8.6, 7.05], [1.042, 6.544, 5.899], [1.518, 5.007, 5.615], [0.704, 3.779, 6.335], [8.038, 6.5, 18.54], [3.294, 2.576, 17.965], [6.421, 6.568, 22.067], [9.921, 4.045, 21.877], [6.472, 3.681, 19.777], [8.171, 5.453, 22.359], [8.167, 9.332, 23.813], [9.884, 10.137, 17.691], [6.421, 4.044, 21.875], [8.091, 5.264, 20.294], [2.92, 6.568, 22.069], [3.312, 7.544, 18.866], [4.67, 5.454, 22.359], [1.169, 0.206, 22.345], [8.174, 6.893, 23.879], [1.174, 0.091, 20.223], [9.92, 1.325, 22.059], [6.079, 7.51, 18.891], [8.172, 0.076, 20.194], [0.941, 2.893, 19.24], [0.619, 8.636, 14.666], [4.668, 9.333, 23.817], [4.671, 6.893, 23.882], [1.281, 5.225, 20.267], [6.418, 9.296, 21.864], [4.669, 4.079, 23.828], [9.921, 6.571, 22.057], [4.668, 1.638, 23.874], [9.921, 9.299, 21.862], [6.421, 8.043, 23.45], [4.692, 6.133, 18.257], [4.664, 10.21, 20.188], [2.92, 9.294, 21.863], [9.691, 4.381, 14.887], [9.919, 4.055, 19.796], [2.857, 5.108, 18.138], [8.332, 2.837, 19.579], [1.169, 5.454, 22.358], [9.921, 8.041, 23.444], [1.171, 4.08, 23.83], [1.17, 1.637, 23.876], [8.608, 3.461, 16.44], [2.92, 8.042, 23.45], [2.92, 1.32, 22.058], [8.462, 8.204, 19.454], [2.873, 3.698, 19.626], [9.92, 2.787, 23.457], [6.42, 2.786, 23.456], [6.106, 2.622, 17.944], [4.658, 1.223, 18.579], [8.169, 4.079, 23.832], [7.466, 4.741, 14.54], [2.919, 4.044, 21.874], [4.682, 5.09, 20.049], [6.594, 5.038, 18.246], [4.669, 0.204, 22.343], [1.166, 6.892, 23.88], [6.42, 1.321, 22.061], [9.956, 9.606, 19.643], [1.389, 6.486, 18.55], [8.17, 1.637, 23.878], [2.747, 9.319, 19.665], [4.69, 2.508, 20.139], [9.954, 5.619, 18.439], [5.082, 5.57, 16.283], [1.169, 9.332, 23.816], [6.634, 4.06, 16.313], [8.17, 0.207, 22.344], [0.915, 8.171, 19.52], [3.073, 10.457, 18.093], [6.585, 9.289, 19.689], [2.92, 2.786, 23.453], [10.143, 6.292, 15.064], [6.223, 10.413, 18.105], [0.86, 3.508, 15.376], [9.218, 8.642, 15.944], [5.807, 2.716, 15.162], [8.004, 6.964, 16.661], [2.251, 6.551, 14.199], [1.301, 1.613, 17.19], [8.136, 1.356, 17.709], [3.165, 4.405, 14.801], [7.47, 9.287, 15.091], [4.368, 9.686, 12.922], [6.512, 3.302, 13.115], [2.095, 8.613, 12.575], [6.484, 6.99, 14.488], [5.767, 0.352, 14.529], [5.124, 5.176, 12.891]]}, "structure_after_r2SCAN": {"cell_angstrom": [10.5, 10.5, 29.0], "elements": "O O Si O Si O O O O O Si Si O O O O O O O Si O O Si O O O O O Si O O O O Si O Si O Si O O Si O O O Si O O O Si O Si Si Si Si Si O O O O O O O O O Si Si Si Si O Si O Si Hf O O O Hf Hf O O O O O O Hf Hf O O O O O O O O O O O O O O O Hf Hf O O Hf Hf O O Hf Hf O O O Hf O O Hf Hf Hf O Hf O O O O O Hf O O Hf Hf O Hf O O O O Hf Hf O O Hf Hf O O O Y O O O Sr Sr Sr O O Y Sr Sr Sr O", "tags": "00010011011110000011101100110101000001010110010010111111110011111000000011221221212122212111122122222211211112222122112211212112221121111212111211111111111111111", "positions_angstrom": [[3.497, 2.172, 6.216], [4.709, 10.22, 8.542], [0.591, 2.062, 8.577], [7.429, 2.573, 9.265], [2.102, 1.363, 6.226], [1.678, 7.81, 5.118], [0.722, 2.131, 10.178], [3.147, 3.923, 11.565], [9.574, 1.588, 8.234], [8.541, 0.558, 10.467], [6.884, 4.008, 9.675], [9.131, 5.444, 11.538], [5.589, 3.809, 10.653], [1.025, 2.388, 5.56], [9.637, 4.157, 6.308], [4.038, 8.484, 5.77], [7.383, 0.137, 8.185], [5.687, 0.768, 6.376], [6.56, 8.54, 11.928], [4.495, 4.804, 11.43], [10.023, 6.115, 10.34], [10.448, 8.305, 8.851], [4.692, 1.003, 9.56], [7.904, 4.665, 10.76], [1.365, 6.654, 7.498], [8.922, 6.267, 7.929], [8.173, 7.916, 9.951], [2.266, 7.636, 9.779], [2.509, 8.99, 5.876], [8.948, 9.365, 12.243], [2.26, 10.498, 5.35], [3.473, 1.515, 10.449], [4.19, 7.248, 8.146], [8.236, 1.189, 9.053], [9.948, 6.637, 5.583], [6.011, 10.142, 7.517], [7.526, 5.428, 5.889], [3.866, 7.379, 9.706], [5.747, 3.474, 6.29], [1.575, 7.256, 16.426], [4.978, 2.168, 6.83], [9.821, 4.468, 12.569], [10.042, 1.28, 12.458], [4.911, 2.234, 8.473], [9.001, 5.64, 6.437], [8.431, 6.77, 12.283], [5.216, 6.1, 6.25], [1.629, 1.094, 7.774], [0.858, 1.124, 11.48], [0.963, 3.523, 7.937], [1.277, 7.146, 14.833], [9.398, 7.13, 9.211], [5.302, 9.519, 11.571], [3.351, 2.312, 11.884], [8.092, 8.198, 11.551], [4.264, 6.035, 10.445], [4.411, 8.597, 10.574], [1.986, 1.748, 12.504], [6.573, 4.87, 8.343], [2.074, 9.091, 7.428], [7.483, 1.178, 12.867], [5.705, 0.37, 10.717], [1.143, 10.149, 11.045], [4.578, 2.224, 12.89], [8.696, 0.487, 12.079], [6.244, 4.941, 6.736], [4.938, 7.596, 6.778], [1.471, 7.997, 8.424], [6.199, 8.6, 7.05], [1.042, 6.544, 5.899], [1.518, 5.007, 5.615], [0.704, 3.779, 6.335], [8.337, 6.532, 18.212], [3.608, 2.646, 17.601], [6.739, 6.627, 21.715], [10.239, 4.104, 21.525], [6.781, 3.725, 19.466], [8.488, 5.511, 22.007], [8.484, 9.39, 23.461], [10.228, 10.235, 17.351], [6.739, 4.102, 21.523], [8.412, 5.324, 19.951], [3.238, 6.626, 21.716], [3.605, 7.616, 18.532], [4.988, 5.512, 22.007], [1.487, 0.264, 21.993], [8.492, 6.952, 23.527], [1.501, 0.172, 19.864], [10.238, 1.383, 21.707], [6.393, 7.559, 18.621], [8.484, 0.133, 19.84], [1.255, 2.95, 18.892], [0.76, 8.622, 14.372], [4.986, 9.391, 23.465], [4.988, 6.951, 23.53], [1.596, 5.272, 19.922], [6.735, 9.354, 21.511], [4.986, 4.138, 23.476], [10.238, 6.629, 21.705], [4.986, 1.696, 23.522], [10.238, 9.357, 21.509], [6.739, 8.101, 23.097], [4.988, 6.217, 17.982], [4.981, 10.287, 19.837], [3.238, 9.352, 21.511], [9.931, 4.346, 14.647], [10.233, 4.107, 19.445], [3.154, 5.18, 17.783], [8.642, 2.898, 19.263], [1.487, 5.512, 22.006], [10.238, 8.099, 23.092], [1.489, 4.138, 23.478], [1.488, 1.695, 23.524], [8.856, 3.5, 16.204], [3.238, 8.1, 23.098], [3.237, 1.378, 21.705], [8.787, 8.319, 18.939], [3.169, 3.76, 19.277], [10.238, 2.845, 23.105], [6.738, 2.844, 23.103], [6.43, 2.663, 17.681], [4.955, 1.3, 18.252], [8.487, 4.137, 23.479], [7.656, 4.69, 14.259], [3.236, 4.102, 21.522], [4.97, 5.153, 19.736], [6.866, 5.089, 17.959], [4.986, 0.262, 21.991], [1.483, 6.95, 23.527], [6.738, 1.379, 21.709], [10.282, 9.684, 19.292], [1.687, 6.559, 18.241], [8.488, 1.695, 23.525], [3.06, 9.392, 19.322], [4.96, 2.57, 19.816], [10.262, 5.68, 18.11], [5.353, 5.644, 16.023], [1.486, 9.39, 23.464], [6.894, 4.108, 16.059], [8.488, 0.265, 21.992], [1.228, 8.246, 19.204], [3.404, 10.497, 17.728], [6.899, 9.361, 19.328], [3.238, 2.844, 23.101], [10.403, 6.242, 14.798], [6.504, 10.461, 17.729], [1.09, 3.486, 15.151], [9.424, 8.65, 15.691], [5.977, 2.73, 15.028], [8.239, 6.885, 16.317], [2.5, 6.597, 13.969], [1.597, 1.602, 16.849], [8.448, 1.399, 17.394], [3.4, 4.468, 14.796], [7.651, 9.278, 14.919], [4.49, 9.704, 12.919], [6.57, 3.236, 12.967], [2.251, 8.676, 12.402], [6.645, 6.992, 14.275], [5.884, 0.306, 14.577], [5.169, 5.139, 12.839]]}, "run_times": ["melt and quench of 2 cells with the learned potential PET-MAD, 64 runs (161 atoms): 2,506 to 7,075 s each on 4 vCPUs (AMD EPYC, Intel Xeon).", "r²SCAN relaxation, 128 runs (161 atoms): 135 to 1,122 s each on 16 vCPUs (AMD EPYC, Intel Xeon).", "HSE06 single point, 4 runs (161 atoms): 545 to 1,214 s each on 16 vCPUs (AMD EPYC, Intel Xeon)."]}